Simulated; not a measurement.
{"material": "amorphous B₂Ti₂O₇ on AlGaAs₂", "family": "amorphous insulators on silicon, germanium and other cubic channels", "design": {"channel": "AlGaAs2", "host": "B", "guest": "Ti", "share": 0.5, "nitrogen": 0}, "what": "one periodic stack of amorphous B₂Ti₂O₇ and AlGaAs₂(001), with two interfaces", "formula": "Al24Ga24Ti26As40B26O103", "method": "A stack is periodic, with two abrupt interfaces on AlGaAs₂(001), and has no native oxide, interlayer, hydrogen or fixed charge. Both of the channel's faces end in Al and Ga. The insulator has just enough extra anions to take the electrons of the faces' cut bonds. The channel is an unstrained, ordered cell of eight atoms, and not a random alloy. The insulator was melted and quenched between the faces by the learned potential PET-MAD, with every mass set to 25 u, under restraints that keep the channel whole, its back bonds free of anions, the anions apart and the film unpolarised. Then r²SCAN relaxed it for up to about eight steps at one k-point, with the channel's inner planes held, and lined up the two sides by the potentials at their atoms. The insulator's edges are medians over 6 cells of the glass alone, which PET-MAD quenched and r²SCAN relaxed. They are from PBE0 with 1/ε∞ of exact exchange, in one snapshot of PET-MAD's zero-point and 300 K vibrations. The channel's edges are HSE06's at r²SCAN's lattice, with the valence edge raised as spin–orbit coupling raises r²SCAN's. The code is our DFT code, but for the channel's lattice and spin–orbit shift and the glass's ε∞, which are VASP's.", "check_against_measurements": {"summary": "This method failed its check, against internal photoemission from one group on 12 channels and photoemission from seven groups on silicon. Between channels, a change in the insulator's conduction edge over the channel's valence edge was 0.68 eV off (root mean square), where 0.5 was allowed and predicting no change gives 0.70. A change of insulator was 0.69 eV off for electrons, against 0.64, and 0.87 for holes, against 0.92. Without silica, both were about twice as far off as predicting no change. Against internal photoemission, the conduction edges of insulators other than silica lay 0.5 eV too low on silicon, on average, and 0.5 eV too high on germanium. Barriers for holes were 0.7 eV too high on average, and Al₂O₃'s and HfO₂'s on silicon 0.9 to 2.3 eV too high. Nine of the alloy channels weren't compared, SiGe among them. The channel's gap, which the barrier for electrons subtracts, is unchecked, as are the density, the permittivity and the bonds.", "properties": {}}, "caveats": ["The potential feels no long-range field, and it sets where the ions near the interface end up, and so the interface's dipole. Melting eight pairs again in r²SCAN moved their mean barriers by up to 0.7 eV, and the standard errors leave that out.", "A stack has a gap if r²SCAN gives it over 0.3 eV at its one k-point. The others are averaged in, and the mean is unsound if they are the majority.", "By our own rule, a cell is partly crystallised if its cations' strongest Bragg peak is over half a perfect crystal's. Glassy ones have 0.15 to 0.4 of it, and some lie between.", "The hybrid's gaps of these glasses can miss those of real films by about 2 eV either way. Silica's is 9.9 eV against a measured 8.9 (Afanas'ev and Stesmans, 2000)."], "this_stack": {"electron_barrier_ev": -0.262, "hole_barrier_ev": 4.698, "r2scan_gap_at_one_k_point_ev": 0.328}, "mean_of_all_stacks": {"electron_barrier_ev": 0.359, "hole_barrier_ev": 4.077, "percent_with_a_gap": 90.0}, "partly_crystallised": false, "strongest_bragg_peak_of_the_cations": 0.143, "mean_atom_of_the_channel_faces": {"bonds_to_insulator_anions": 2.062, "bonds_to_insulator_cations": 0.188, "bonds_along_the_face": 0.0, "share_with_under_four_bonds": 0.0}, "largest_force_left_ev_angstrom": 0.228, "quench_ps": 13.8, "structure_from_learned_potential": {"lattice_angstrom": [[11.347, 0.0, 0.0], [0.0, 11.347, 0.0], [0.0, 0.0, 33.268]], "sites_fractional": [["Al", 0.999, 0.9968, 0.4272], ["Ga", 0.2932, 0.2717, 0.4307], ["Al", 0.976, 0.4638, 0.4303], ["Ga", 0.25, 0.7591, 0.4261], ["Al", 0.4772, 0.948, 0.4333], ["Ga", 0.7543, 0.2531, 0.4128], ["Al", 0.5135, 0.5144, 0.4305], ["Ga", 0.7387, 0.7297, 0.414], ["As", 0.1309, 0.3679, 0.3884], ["As", 0.3909, 0.1188, 0.3894], ["As", 0.119, 0.8738, 0.3826], ["As", 0.373, 0.6207, 0.3862], ["As", 0.6177, 0.3828, 0.3811], ["As", 0.88, 0.1169, 0.38], ["As", 0.6204, 0.8759, 0.3815], ["As", 0.8854, 0.6102, 0.3821], ["Al", 0.0064, 0.2505, 0.3416], ["Ga", 0.2518, 0.0028, 0.3443], ["Al", 0.0005, 0.7479, 0.3407], ["Ga", 0.2474, 0.4982, 0.3435], ["Al", 0.4978, 0.2461, 0.3418], ["Ga", 0.7472, 0.9981, 0.3397], ["Al", 0.4947, 0.7456, 0.3416], ["Ga", 0.7498, 0.4995, 0.3394], ["As", 0.1246, 0.125, 0.2984], ["As", 0.3754, 0.375, 0.2984], ["As", 0.1246, 0.625, 0.2984], ["As", 0.3754, 0.875, 0.2984], ["As", 0.6246, 0.125, 0.2984], ["As", 0.8754, 0.375, 0.2984], ["As", 0.6246, 0.625, 0.2984], ["As", 0.8754, 0.875, 0.2984], ["Al", 0.0, 0.0, 0.2558], ["Ga", 0.25, 0.25, 0.2558], ["Al", 0.0, 0.5, 0.2558], ["Ga", 0.25, 0.75, 0.2558], ["Al", 0.5, 0.0, 0.2558], ["Ga", 0.75, 0.25, 0.2558], ["Al", 0.5, 0.5, 0.2558], ["Ga", 0.75, 0.75, 0.2558], ["As", 0.1246, 0.375, 0.2132], ["As", 0.3754, 0.125, 0.2132], ["As", 0.1246, 0.875, 0.2132], ["As", 0.3754, 0.625, 0.2132], ["As", 0.6246, 0.375, 0.2132], ["As", 0.8754, 0.125, 0.2132], ["As", 0.6246, 0.875, 0.2132], ["As", 0.8754, 0.625, 0.2132], ["Al", 0.0, 0.25, 0.1705], ["Ga", 0.25, 0.0, 0.1705], ["Al", 0.0, 0.75, 0.1705], ["Ga", 0.25, 0.5, 0.1705], ["Al", 0.5, 0.25, 0.1705], ["Ga", 0.75, 0.0, 0.1705], ["Al", 0.5, 0.75, 0.1705], ["Ga", 0.75, 0.5, 0.1705], ["As", 0.1246, 0.125, 0.1279], ["As", 0.3754, 0.375, 0.1279], ["As", 0.1246, 0.625, 0.1279], ["As", 0.3754, 0.875, 0.1279], ["As", 0.6246, 0.125, 0.1279], ["As", 0.8754, 0.375, 0.1279], ["As", 0.6246, 0.625, 0.1279], ["As", 0.8754, 0.875, 0.1279], ["Al", 0.0022, 0.9942, 0.0826], ["Ga", 0.2581, 0.2447, 0.0861], ["Al", 0.9952, 0.5009, 0.0869], ["Ga", 0.2529, 0.7519, 0.0834], ["Al", 0.4975, 0.0007, 0.0834], ["Ga", 0.7541, 0.2504, 0.0839], ["Al", 0.4983, 0.5002, 0.0835], ["Ga", 0.7473, 0.755, 0.0861], ["As", 0.1175, 0.3641, 0.0506], ["As", 0.3819, 0.1333, 0.0402], ["As", 0.1307, 0.87, 0.038], ["As", 0.3786, 0.6291, 0.0388], ["As", 0.6291, 0.3783, 0.0413], ["As", 0.8762, 0.1221, 0.0418], ["As", 0.6206, 0.8687, 0.0429], ["As", 0.8745, 0.6321, 0.0447], ["Al", 0.0292, 0.223, 0.0016], ["Ga", 0.2403, 0.0246, 0.9975], ["Al", 0.0172, 0.7234, 0.9983], ["Ga", 0.2153, 0.5106, 0.0118], ["Al", 0.5332, 0.2357, 0.9952], ["Ga", 0.7234, 0.0192, 0.0029], ["Al", 0.5289, 0.7351, 0.9919], ["Ga", 0.7294, 0.5332, 0.002], ["Ti", 0.9815, 0.4749, 0.9522], ["B", 0.6282, 0.7972, 0.8662], ["O", 0.9017, 0.914, 0.4543], ["O", 0.9837, 0.8371, 0.6306], ["O", 0.2719, 0.4356, 0.967], ["O", 0.403, 0.258, 0.7332], ["O", 0.3347, 0.5453, 0.6257], ["Ti", 0.5787, 0.4938, 0.8228], ["B", 0.1644, 0.1228, 0.4788], ["O", 0.8401, 0.2799, 0.6297], ["Ti", 0.6515, 0.2829, 0.5405], ["B", 0.0918, 0.8368, 0.6483], ["O", 0.6005, 0.0347, 0.724], ["O", 0.7789, 0.944, 0.957], ["B", 0.1771, 0.0872, 0.5501], ["O", 0.1401, 0.9374, 0.6648], ["Ti", 0.7495, 0.5994, 0.9065], ["B", 0.8865, 0.7133, 0.7239], ["O", 0.1078, 0.9001, 0.774], ["O", 0.7373, 0.1225, 0.8468], ["O", 0.46, 0.9175, 0.5397], ["O", 0.5723, 0.7606, 0.5146], ["B", 0.0972, 0.0238, 0.6894], ["O", 0.3083, 0.2834, 0.8174], ["Ti", 0.2983, 0.6988, 0.6256], ["O", 0.6298, 0.6311, 0.9729], ["B", 0.0862, 0.6376, 0.4854], ["B", 0.3058, 0.4287, 0.6208], ["O", 0.1612, 0.7377, 0.6477], ["Ti", 0.9767, 0.3055, 0.8129], ["O", 0.9998, 0.734, 0.7395], ["O", 0.1472, 0.5605, 0.7684], ["O", 0.2397, 0.3988, 0.5883], ["B", 0.443, 0.8256, 0.6666], ["B", 0.6276, 0.1089, 0.7561], ["O", 0.1196, 0.1869, 0.5618], ["O", 0.8786, 0.8014, 0.5697], ["O", 0.6134, 0.2376, 0.6676], ["O", 0.2986, 0.7566, 0.8128], ["O", 0.8494, 0.6095, 0.7074], ["O", 0.8207, 0.8149, 0.7261], ["B", 0.0756, 0.4786, 0.7824], ["O", 0.6727, 0.1313, 0.5563], ["O", 0.9769, 0.3302, 0.969], ["O", 0.8651, 0.3658, 0.4487], ["O", 0.6898, 0.76, 0.9006], ["B", 0.7952, 0.3167, 0.4795], ["O", 0.4241, 0.6053, 0.9198], ["Ti", 0.3491, 0.9028, 0.5766], ["O", 0.091, 0.0989, 0.4479], ["O", 0.1912, 0.2136, 0.8908], ["O", 0.5689, 0.3335, 0.8174], ["O", 0.3424, 0.3463, 0.6483], ["O", 0.4732, 0.9573, 0.9056], ["O", 0.7707, 0.7624, 0.4698], ["Ti", 0.9471, 0.8998, 0.748], ["B", 0.8104, 0.893, 0.5569], ["O", 0.2694, 0.73, 0.7354], ["O", 0.4315, 0.5396, 0.8277], ["O", 0.4318, 0.144, 0.8737], ["Ti", 0.8071, 0.978, 0.8405], ["Ti", 0.6994, 0.347, 0.6391], ["O", 0.0502, 0.1761, 0.778], ["O", 0.354, 0.4184, 0.8887], ["O", 0.5118, 0.9026, 0.6871], ["B", 0.9428, 0.2868, 0.651], ["O", 0.0361, 0.5408, 0.4682], ["O", 0.0462, 0.3099, 0.6321], ["O", 0.3995, 0.7214, 0.6808], ["O", 0.4154, 0.3822, 0.452], ["O", 0.2396, 0.2158, 0.4783], ["O", 0.0077, 0.2199, 0.8574], ["O", 0.0216, 0.388, 0.7616], ["Ti", 0.0652, 0.2573, 0.7248], ["O", 0.1966, 0.6187, 0.879], ["O", 0.4145, 0.9655, 0.8382], ["Ti", 0.4036, 0.4512, 0.9417], ["B", 0.5733, 0.6032, 0.7413], ["B", 0.1098, 0.1613, 0.8668], ["O", 0.6266, 0.5567, 0.7747], ["Ti", 0.8411, 0.8459, 0.9247], ["O", 0.5495, 0.1218, 0.7872], ["O", 0.1218, 0.1206, 0.9836], ["O", 0.2795, 0.7593, 0.5752], ["O", 0.0816, 0.5844, 0.9842], ["B", 0.4829, 0.3921, 0.4872], ["O", 0.559, 0.9439, 0.4775], ["O", 0.3163, 0.9836, 0.9513], ["O", 0.8864, 0.6442, 0.8843], ["O", 0.0384, 0.6656, 0.5231], ["O", 0.028, 0.4706, 0.9027], ["O", 0.9412, 0.2676, 0.6916], ["O", 0.5394, 0.5018, 0.4865], ["B", 0.6693, 0.0448, 0.5843], ["Ti", 0.1545, 0.7227, 0.7778], ["O", 0.6321, 0.6221, 0.4374], ["O", 0.4554, 0.6332, 0.744], ["O", 0.9488, 0.771, 0.9545], ["O", 0.8236, 0.3277, 0.8126], ["O", 0.5004, 0.8739, 0.7603], ["O", 0.0571, 0.7011, 0.8223], ["O", 0.8806, 0.9665, 0.7924], ["B", 0.5355, 0.9282, 0.7276], ["O", 0.4099, 0.8458, 0.628], ["B", 0.4382, 0.0227, 0.874], ["O", 0.6223, 0.1235, 0.9825], ["O", 0.4629, 0.8342, 0.9616], ["O", 0.6356, 0.6206, 0.707], ["Ti", 0.1454, 0.0461, 0.7929], ["O", 0.7865, 0.3503, 0.5185], ["O", 0.509, 0.3094, 0.5147], ["O", 0.8967, 0.931, 0.8816], ["O", 0.1574, 0.1283, 0.6959], ["O", 0.8162, 0.5129, 0.9506], ["O", 0.0447, 0.4642, 0.8235], ["O", 0.1659, 0.0477, 0.5118], ["O", 0.9961, 0.4363, 0.5565], ["O", 0.498, 0.3338, 0.9565], ["O", 0.7773, 0.5936, 0.527], ["O", 0.8036, 0.9173, 0.5173], ["B", 0.741, 0.5709, 0.6942], ["Ti", 0.5466, 0.0942, 0.6648], ["Ti", 0.6939, 0.2302, 0.8107], ["Ti", 0.6603, 0.6426, 0.4948], ["O", 0.9937, 0.008, 0.7102], ["O", 0.9506, 0.6404, 0.6029], ["Ti", 0.9313, 0.5821, 0.5504], ["Ti", 0.398, 0.196, 0.7821], ["O", 0.2438, 0.0211, 0.5767], ["O", 0.5878, 0.0478, 0.6152], ["O", 0.3941, 0.1132, 0.6669], ["Ti", 0.0422, 0.5955, 0.8633], ["B", 0.9374, 0.7588, 0.6028], ["O", 0.7336, 0.4811, 0.6672], ["B", 0.5312, 0.8752, 0.5089], ["Ti", 0.3054, 0.244, 0.6879], ["O", 0.7455, 0.952, 0.585], ["O", 0.6687, 0.5217, 0.869], ["Ti", 0.0961, 0.3338, 0.581], ["O", 0.1724, 0.7038, 0.4701], ["O", 0.6393, 0.3587, 0.5885], ["O", 0.3588, 0.8629, 0.4422], ["Ti", 0.4359, 0.829, 0.8125], ["O", 0.6789, 0.8797, 0.8418], ["O", 0.719, 0.2313, 0.4667], ["O", 0.524, 0.7482, 0.8526], ["B", 0.8288, 0.8655, 0.481], ["Ti", 0.3282, 0.265, 0.8706], ["O", 0.1892, 0.3392, 0.7105], ["B", 0.3724, 0.6924, 0.7224], ["O", 0.7275, 0.1705, 0.7588], ["Ti", 0.3514, 0.5927, 0.8729], ["B", 0.4155, 0.9254, 0.9415], ["O", 0.2925, 0.0787, 0.7744], ["O", 0.1363, 0.058, 0.8467]]}, "structure_after_r2scan": {"lattice_angstrom": [[11.347, 0.0, 0.0], [0.0, 11.347, 0.0], [0.0, 0.0, 33.268]], "sites_fractional": [["Al", 0.0013, 0.0029, 0.4284], ["Ga", 0.2904, 0.2776, 0.4286], ["Al", 0.9711, 0.473, 0.4328], ["Ga", 0.2526, 0.7635, 0.4235], ["Al", 0.4727, 0.952, 0.4294], ["Ga", 0.7514, 0.256, 0.4153], ["Al", 0.5151, 0.5191, 0.4282], ["Ga", 0.7386, 0.7372, 0.4112], ["As", 0.1281, 0.3771, 0.3903], ["As", 0.3871, 0.1231, 0.3885], ["As", 0.1183, 0.8788, 0.383], ["As", 0.375, 0.6255, 0.3849], ["As", 0.6195, 0.3833, 0.3812], ["As", 0.8789, 0.1217, 0.3823], ["As", 0.619, 0.8802, 0.3792], ["As", 0.8863, 0.6145, 0.3826], ["Al", 0.0068, 0.2538, 0.3424], ["Ga", 0.2514, 0.0043, 0.3433], ["Al", 0.0027, 0.7504, 0.3406], ["Ga", 0.2482, 0.5007, 0.343], ["Al", 0.4988, 0.2468, 0.3412], ["Ga", 0.7505, 0.002, 0.3393], ["Al", 0.4963, 0.7466, 0.34], ["Ga", 0.7521, 0.501, 0.3394], ["As", 0.1246, 0.125, 0.2984], ["As", 0.3754, 0.375, 0.2984], ["As", 0.1246, 0.625, 0.2984], ["As", 0.3754, 0.875, 0.2984], ["As", 0.6246, 0.125, 0.2984], ["As", 0.8754, 0.375, 0.2984], ["As", 0.6246, 0.625, 0.2984], ["As", 0.8754, 0.875, 0.2984], ["Al", 0.0, 0.0, 0.2558], ["Ga", 0.25, 0.25, 0.2558], ["Al", 0.0, 0.5, 0.2558], ["Ga", 0.25, 0.75, 0.2558], ["Al", 0.5, 0.0, 0.2558], ["Ga", 0.75, 0.25, 0.2558], ["Al", 0.5, 0.5, 0.2558], ["Ga", 0.75, 0.75, 0.2558], ["As", 0.1246, 0.375, 0.2132], ["As", 0.3754, 0.125, 0.2132], ["As", 0.1246, 0.875, 0.2132], ["As", 0.3754, 0.625, 0.2132], ["As", 0.6246, 0.375, 0.2132], ["As", 0.8754, 0.125, 0.2132], ["As", 0.6246, 0.875, 0.2132], ["As", 0.8754, 0.625, 0.2132], ["Al", 0.0, 0.25, 0.1705], ["Ga", 0.25, 0.0, 0.1705], ["Al", 0.0, 0.75, 0.1705], ["Ga", 0.25, 0.5, 0.1705], ["Al", 0.5, 0.25, 0.1705], ["Ga", 0.75, 0.0, 0.1705], ["Al", 0.5, 0.75, 0.1705], ["Ga", 0.75, 0.5, 0.1705], ["As", 0.1246, 0.125, 0.1279], ["As", 0.3754, 0.375, 0.1279], ["As", 0.1246, 0.625, 0.1279], ["As", 0.3754, 0.875, 0.1279], ["As", 0.6246, 0.125, 0.1279], ["As", 0.8754, 0.375, 0.1279], ["As", 0.6246, 0.625, 0.1279], ["As", 0.8754, 0.875, 0.1279], ["Al", 0.0012, 0.9954, 0.0831], ["Ga", 0.2543, 0.2477, 0.0875], ["Al", 0.9927, 0.5031, 0.0879], ["Ga", 0.2508, 0.7524, 0.0826], ["Al", 0.4972, 0.9993, 0.0841], ["Ga", 0.7536, 0.2521, 0.0849], ["Al", 0.4984, 0.5, 0.0836], ["Ga", 0.7443, 0.7578, 0.0872], ["As", 0.1107, 0.3646, 0.0512], ["As", 0.3749, 0.1301, 0.0431], ["As", 0.1266, 0.8712, 0.037], ["As", 0.3801, 0.6218, 0.0348], ["As", 0.6308, 0.381, 0.0411], ["As", 0.8759, 0.1258, 0.0424], ["As", 0.6205, 0.869, 0.0419], ["As", 0.8733, 0.6368, 0.0467], ["Al", 0.0273, 0.2244, 0.0011], ["Ga", 0.2386, 0.0246, 0.9982], ["Al", 0.0021, 0.7312, 0.9978], ["Ga", 0.1978, 0.5183, 0.0131], ["Al", 0.5195, 0.2352, 0.0011], ["Ga", 0.7181, 0.03, 0.0053], ["Al", 0.5341, 0.7348, 0.9904], ["Ga", 0.7392, 0.5335, 0.003], ["Ti", 0.999, 0.469, 0.9503], ["B", 0.6476, 0.8194, 0.8642], ["O", 0.9034, 0.9255, 0.4572], ["O", 0.9837, 0.8385, 0.6285], ["O", 0.2161, 0.4284, 0.9651], ["O", 0.3535, 0.2679, 0.7337], ["O", 0.365, 0.5672, 0.6203], ["Ti", 0.5784, 0.5322, 0.8367], ["B", 0.1717, 0.1293, 0.4803], ["O", 0.8115, 0.3025, 0.6277], ["Ti", 0.6428, 0.2884, 0.5361], ["B", 0.0948, 0.8497, 0.6429], ["O", 0.5686, 0.0772, 0.7224], ["O", 0.7777, 0.9794, 0.9556], ["B", 0.2135, 0.1127, 0.5509], ["O", 0.134, 0.9525, 0.6611], ["Ti", 0.7556, 0.6254, 0.9178], ["B", 0.8382, 0.7301, 0.7188], ["O", 0.0916, 0.8887, 0.7703], ["O", 0.7362, 0.1492, 0.8402], ["O", 0.4916, 0.9427, 0.5373], ["O", 0.5703, 0.7677, 0.5113], ["B", 0.0894, 0.0327, 0.6876], ["O", 0.2926, 0.2789, 0.8211], ["Ti", 0.3085, 0.7167, 0.6134], ["O", 0.6508, 0.6443, 0.9699], ["B", 0.0823, 0.6432, 0.4844], ["B", 0.312, 0.4596, 0.6256], ["O", 0.1759, 0.761, 0.638], ["Ti", 0.9778, 0.3243, 0.8084], ["O", 0.9512, 0.7351, 0.7339], ["O", 0.1577, 0.5823, 0.7691], ["O", 0.2104, 0.4394, 0.6051], ["B", 0.448, 0.8292, 0.6714], ["B", 0.5946, 0.1561, 0.7539], ["O", 0.1762, 0.2209, 0.5636], ["O", 0.8827, 0.838, 0.5673], ["O", 0.5901, 0.2374, 0.6581], ["O", 0.3001, 0.7791, 0.8188], ["O", 0.7946, 0.6342, 0.6992], ["O", 0.7824, 0.8386, 0.7243], ["B", 0.0843, 0.4989, 0.7807], ["O", 0.6543, 0.1423, 0.5588], ["O", 0.9728, 0.326, 0.9666], ["O", 0.8623, 0.3695, 0.4503], ["O", 0.7032, 0.7911, 0.9003], ["B", 0.7937, 0.3267, 0.4819], ["O", 0.3992, 0.596, 0.9291], ["Ti", 0.3991, 0.9374, 0.5792], ["O", 0.0968, 0.0981, 0.4509], ["O", 0.1719, 0.1972, 0.8894], ["O", 0.5847, 0.3736, 0.8289], ["O", 0.3584, 0.3753, 0.6509], ["O", 0.4708, 0.9534, 0.9048], ["O", 0.7674, 0.7733, 0.4672], ["Ti", 0.927, 0.8971, 0.7443], ["B", 0.7947, 0.9083, 0.5548], ["O", 0.2773, 0.7609, 0.7404], ["O", 0.4242, 0.5599, 0.8389], ["O", 0.4215, 0.1458, 0.879], ["Ti", 0.8158, 0.0089, 0.8378], ["Ti", 0.6664, 0.3625, 0.633], ["O", 0.035, 0.1951, 0.772], ["O", 0.3281, 0.4102, 0.8953], ["O", 0.5054, 0.9261, 0.6877], ["B", 0.9166, 0.2906, 0.6466], ["O", 0.0038, 0.5494, 0.4767], ["O", 0.017, 0.2833, 0.6249], ["O", 0.4245, 0.7317, 0.6921], ["O", 0.4123, 0.3919, 0.4493], ["O", 0.247, 0.2217, 0.4774], ["O", 0.9974, 0.2267, 0.8512], ["O", 0.0366, 0.4071, 0.7581], ["Ti", 0.0497, 0.2771, 0.7189], ["O", 0.1801, 0.6324, 0.8841], ["O", 0.4279, 0.9794, 0.8366], ["Ti", 0.3645, 0.4459, 0.9519], ["B", 0.5671, 0.6189, 0.7557], ["B", 0.0915, 0.158, 0.8622], ["O", 0.6327, 0.593, 0.7886], ["Ti", 0.8406, 0.8822, 0.9243], ["O", 0.5192, 0.165, 0.7858], ["O", 0.1227, 0.1231, 0.9836], ["O", 0.3205, 0.7959, 0.5681], ["O", 0.0741, 0.5977, 0.983], ["B", 0.4798, 0.3981, 0.4841], ["O", 0.5638, 0.9486, 0.4714], ["O", 0.3194, 0.9867, 0.9522], ["O", 0.888, 0.654, 0.8862], ["O", 0.0558, 0.6872, 0.5223], ["O", 0.0239, 0.4665, 0.8984], ["O", 0.9204, 0.2817, 0.6881], ["O", 0.5421, 0.5048, 0.4844], ["B", 0.638, 0.0441, 0.5806], ["Ti", 0.1696, 0.7422, 0.7861], ["O", 0.6338, 0.6273, 0.4352], ["O", 0.4612, 0.6793, 0.7613], ["O", 0.9222, 0.7834, 0.9561], ["O", 0.8264, 0.3549, 0.8061], ["O", 0.4995, 0.9081, 0.7614], ["O", 0.0552, 0.7119, 0.8234], ["O", 0.9022, 0.991, 0.7902], ["B", 0.5238, 0.9622, 0.728], ["O", 0.4173, 0.8374, 0.632], ["B", 0.4389, 0.0261, 0.875], ["O", 0.6105, 0.1281, 0.9853], ["O", 0.4625, 0.8317, 0.9608], ["O", 0.5973, 0.5829, 0.7183], ["Ti", 0.099, 0.0437, 0.7877], ["O", 0.7858, 0.3601, 0.5211], ["O", 0.5005, 0.3125, 0.5114], ["O", 0.8984, 0.9696, 0.8805], ["O", 0.1409, 0.1419, 0.6945], ["O", 0.8349, 0.5205, 0.9534], ["O", 0.0457, 0.4792, 0.8207], ["O", 0.1748, 0.0648, 0.5162], ["O", 0.0055, 0.4403, 0.5534], ["O", 0.4572, 0.3283, 0.9648], ["O", 0.7834, 0.6049, 0.5223], ["O", 0.7803, 0.9291, 0.5152], ["B", 0.6926, 0.5722, 0.6936], ["Ti", 0.5184, 0.0999, 0.6596], ["Ti", 0.6901, 0.2689, 0.8092], ["Ti", 0.6607, 0.6503, 0.4913], ["O", 0.9902, 0.0068, 0.7099], ["O", 0.9424, 0.6556, 0.5915], ["Ti", 0.9409, 0.5844, 0.54], ["Ti", 0.3554, 0.191, 0.781], ["O", 0.2883, 0.0478, 0.5757], ["O", 0.5399, 0.0353, 0.6076], ["O", 0.37, 0.1292, 0.6623], ["Ti", 0.03, 0.6034, 0.8645], ["B", 0.9366, 0.7735, 0.5966], ["O", 0.6822, 0.4965, 0.662], ["B", 0.543, 0.8852, 0.5043], ["Ti", 0.2885, 0.2661, 0.6835], ["O", 0.716, 0.9535, 0.5826], ["O", 0.6627, 0.5496, 0.8835], ["Ti", 0.0983, 0.3469, 0.5831], ["O", 0.1672, 0.6756, 0.4597], ["O", 0.6166, 0.3754, 0.5822], ["O", 0.3569, 0.867, 0.4432], ["Ti", 0.4446, 0.8384, 0.8122], ["O", 0.6965, 0.9035, 0.8396], ["O", 0.7135, 0.2417, 0.4709], ["O", 0.5489, 0.7642, 0.8488], ["B", 0.8208, 0.8772, 0.48], ["Ti", 0.3109, 0.258, 0.8749], ["O", 0.161, 0.3592, 0.6939], ["B", 0.3836, 0.7236, 0.7318], ["O", 0.6935, 0.2193, 0.7546], ["Ti", 0.327, 0.576, 0.8826], ["B", 0.4156, 0.925, 0.9418], ["O", 0.254, 0.0723, 0.7734], ["O", 0.1102, 0.0546, 0.8413]]}, "definitions": "The barrier for holes is the channel's valence edge less the insulator's, and that for electrons is the insulator's conduction edge less the channel's. By our own rule, the glass's valence edge passes over one filled level for every 20 anions, which in oxides usually puts it 0.2 to 0.7 eV under the highest, and with nitrogen can put it further. Its conduction edge passes over up to as many empty levels that are spread over fewer than ten atoms.", "run_times": ["r²SCAN and HSE06 on the channel's crystal in our DFT code (8 atoms): 41 s on 16 vCPUs (AMD EPYC).", "melt, quench and vibrations of the glass with PET-MAD, 6 runs (110 atoms): 1,914 to 2,860 s each on 4 vCPUs (AMD EPYC).", "r²SCAN relaxation of the glass in our DFT code, 6 runs (110 atoms): 242 to 987 s each on 16 vCPUs (AMD EPYC, Intel Xeon).", "levels of the glass in our DFT code, once with HSE06 and twice with dielectric-dependent PBE0, 6 runs (110 atoms): 272 to 730 s each on 16 vCPUs (AMD EPYC, Intel Xeon).", "melt and quench of the insulator on the channel with PET-MAD, 10 runs (243 atoms): 1,064 to 1,293 s each on 16 vCPUs (AMD EPYC).", "r²SCAN relaxation of the stack in our DFT code, 10 runs (243 atoms): 284 to 983 s each on 16 vCPUs (Intel Xeon)."]}